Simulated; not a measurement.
{"formula": "Tb(HSeO3)(SeO3)·2H2O", "space_group": "P2_12_12_1", "property": "electric field gradients and quadrupole couplings", "method": {"name": "r²SCAN+rVV10", "program": "our DFT code", "known_error": "In our tests on 74 crystals, 83 quadrupole couplings of various elements lay typically 10% from the measured ones, and within 25% four times in five, though small ones can be far off."}, "notes": ["The gradients are for atoms at rest. Vzz is the tensor's principal value of largest size. A coupling is the size of eQVzz/h, for the isotope's tabulated quadrupole moment Q (Stone, IAEA, INDC(NDS)-0833, 2021). A site's number counts its element's sites in the structure's order.", "Our tests had no ²H. Where water or a CH₃, NH₃ or NH₄ group turns, a measured coupling is an average, and can be far smaller.", "Any hyperfine field from the 4f moments of Tb is left out.", "The remaining notes are on the crystal's structure and ground state.", "Tb is calculated as trivalent, with its 4f electrons held in the core, so their moment and levels are left out. Its PAW file is pslibrary's, regenerated with an added f projector that was set by agreement with VASP.", "Tb's filled 4f level can really lie above the anions' bands, and narrow the gap greatly.", "The gap in r²SCAN+rVV10 is usually too narrow, unless a real 4f level lies inside it."], "caution": "Some of these results are doubtful; see the notes after them.", "values": {"sites": {"Tb": {"Vzz_1e21_V_per_m2": null}, "H1": {"Vzz_1e21_V_per_m2": 3.6, "asymmetry": 0.12, "isotope": "2H", "quadrupole_coupling_size_MHz": 0.249, "highest_NQR_line_MHz": 0.194}, "H2": {"Vzz_1e21_V_per_m2": 2.79, "asymmetry": 0.17, "isotope": "2H", "quadrupole_coupling_size_MHz": 0.193, "highest_NQR_line_MHz": 0.153}, "H3": {"Vzz_1e21_V_per_m2": 3.72, "asymmetry": 0.13, "isotope": "2H", "quadrupole_coupling_size_MHz": 0.257, "highest_NQR_line_MHz": 0.202}, "H4": {"Vzz_1e21_V_per_m2": 2.83, "asymmetry": 0.17, "isotope": "2H", "quadrupole_coupling_size_MHz": 0.196, "highest_NQR_line_MHz": 0.155}, "H5": {"Vzz_1e21_V_per_m2": 3.85, "asymmetry": 0.12, "isotope": "2H", "quadrupole_coupling_size_MHz": 0.266, "highest_NQR_line_MHz": 0.208}, "Se1": {"Vzz_1e21_V_per_m2": -36.7, "asymmetry": 0.21}, "Se2": {"Vzz_1e21_V_per_m2": -35.5, "asymmetry": 0.12}, "O1": {"Vzz_1e21_V_per_m2": 13.2, "asymmetry": 0.11, "Vzz_axis": "towards a neighbouring Se", "isotope": "17O", "quadrupole_coupling_size_MHz": 8.18, "highest_NQR_line_MHz": 2.45}, "O2": {"Vzz_1e21_V_per_m2": 14.6, "asymmetry": 0.33, "Vzz_axis": "towards a neighbouring Se", "isotope": "17O", "quadrupole_coupling_size_MHz": 9.01, "highest_NQR_line_MHz": 2.65}, "O3": {"Vzz_1e21_V_per_m2": -14.0, "asymmetry": 0.83, "Vzz_axis": "at 90° to the line to its nearest atom, an H", "isotope": "17O", "quadrupole_coupling_size_MHz": 8.66, "highest_NQR_line_MHz": 2.36}, "O4": {"Vzz_1e21_V_per_m2": -12.9, "asymmetry": 0.77, "Vzz_axis": "at 88° to the line to its nearest atom, an H", "isotope": "17O", "quadrupole_coupling_size_MHz": 8.01, "highest_NQR_line_MHz": 2.2}, "O5": {"Vzz_1e21_V_per_m2": -14.5, "asymmetry": 0.76, "Vzz_axis": "at 87° to the line to its nearest atom, an H", "isotope": "17O", "quadrupole_coupling_size_MHz": 8.97, "highest_NQR_line_MHz": 2.47}, "O6": {"Vzz_1e21_V_per_m2": 13.5, "asymmetry": 0.11, "Vzz_axis": "towards a neighbouring Se", "isotope": "17O", "quadrupole_coupling_size_MHz": 8.35, "highest_NQR_line_MHz": 2.5}, "O7": {"Vzz_1e21_V_per_m2": 13.8, "asymmetry": 0.17, "Vzz_axis": "towards a neighbouring Se", "isotope": "17O", "quadrupole_coupling_size_MHz": 8.56, "highest_NQR_line_MHz": 2.55}, "O8": {"Vzz_1e21_V_per_m2": 13.4, "asymmetry": 0.1, "Vzz_axis": "towards a neighbouring Se", "isotope": "17O", "quadrupole_coupling_size_MHz": 8.29, "highest_NQR_line_MHz": 2.48}}}, "structure": {"cell": {"a": 6.574, "b": 6.891, "c": 15.917}, "sites": [["Tb", "4a", 0.1234, 0.1175, 0.2839], ["H", "4a", 0.0237, 0.4265, 0.4022], ["H", "4a", -0.1897, 0.6686, 0.549], ["H", "4a", 0.046, 0.2524, 0.604], ["H", "4a", 0.1042, 0.2585, 0.4633], ["H", "4a", 0.1806, 0.0754, 0.5835], ["Se", "4a", 0.1303, 0.3238, 0.0754], ["Se", "4a", 0.153, 0.3778, 0.7731], ["O", "4a", 0.0315, 0.8885, 0.8006], ["O", "4a", 0.1039, 0.9067, 0.4011], ["O", "4a", 0.0617, 0.2083, 0.9804], ["O", "4a", 0.1076, 0.3098, 0.4049], ["O", "4a", 0.0858, 0.1666, 0.5582], ["O", "4a", 0.1462, 0.1206, 0.1358], ["O", "4a", 0.1922, 0.7989, 0.2339], ["O", "4a", 0.187, 0.4397, 0.2408]], "relaxed_in": "r²SCAN+rVV10", "starting_structure": "a calculated one from the Materials Project"}, "ground_state": {"method": "r²SCAN+rVV10", "program": "our DFT code", "energy_above_hull_meV_per_atom": 0, "magnetic_order_without_4f_moments": "none"}, "notes_on_the_results": {"notes": ["In 10²¹ V/m², Vzz comes out as −5.09 (asymmetry 0.43) at Tb. That isn't given as a value, since the 4f electrons are frozen as a round shell, which leaves out their own gradient.", "By Löwdin's projections, O2's p orbital along the axis of Vzz holds 1.39 electrons, and the two across it 1.79 each on average; O3's p orbital along the axis of Vzz holds 1.90 electrons, and the two across it 1.53 each on average; O5's p orbital along the axis of Vzz holds 1.95 electrons, and the two across it 1.56 each on average. These counts move charge from anions to cations, so they compare only between sites with like neighbours, and to about 0.03 electron. In our tests such counts followed large changes of a gradient, but not always those of about 10%.", "Where the asymmetry is near 1, Vzz's sign and axis say little."]}, "run_times": {"this_property": ["Our DFT code, r²SCAN+rVV10 single point with electric field gradients (64 atoms, 60 k-points): 32 s on 16 vCPUs (AMD EPYC).", "Our DFT code, r²SCAN+rVV10 single point (64 atoms, 60 k-points): 82 s on 16 vCPUs (AMD EPYC).", "Together these used 30 vCPU-minutes."]}}